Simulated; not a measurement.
{"material": "amorphous SiO₂/largely crystalline HfO₂ with an oxide layer of C, at 10.9×10¹⁴ cations/cm²", "family": "thinner and thicker dipole layers between amorphous silica and largely crystalline hafnia", "design": {"dopant": "C", "codopant": null, "share": 50, "cations": 12}, "added_cations_1e14_per_cm2": {"C": 10.88}, "method": "Learned potentials made this structure. NEP89 quenched the two films, and PET-MAD relaxed them, and then, with every mass set to 25 u, melted the middle of the stack at 5000 K, held it at 3200 K for 4.5 ps, cooled it to 1400 K in 9 ps and then to 100 K, and relaxed it. r²SCAN at 500 eV (PAW, Γ point, dipole correction) then relaxed it for up to 12 steps, towards 0.12 eV/Å. Atoms tagged 0 stayed where the potentials put them, and those tagged 2 moved as one body. The undoped stacks' and crystalline oxides' values were calculated beforehand in the DFT code, with the same PAW files. A threshold shift is the vacuum step of a blank, which is the same stack with a layer of HfO₂, less this stack's. In trials with C alone, at eight cations a cell, no chain of bonds joined the silica to the hafnia in 12 of 16 cells. The shift of such a cell is that of two separate faces with the oxide between them, and not of a bonded gate stack. About half of the carbon was free CO₂. The blank's layer has as many cations as this one. What HSE06 adds to the blank is taken from a blank with eight. No cell was tested for whether bonds still join the silica to the hafnia.", "check_against_measurements": "At this dose the method failed its check. With La, Al and Y, mean shifts from the blank were 0.37 V off, where predicting no shift gives 0.29, though the three came out in the measured order. From the stack with no layer, which wasn't the check's zero, they were 0.20 V off. The measured values were interpolated or scaled from other doses, and the other elements and quantities are unchecked at this one. No measured shift was compared for C.", "limits": "There is no silicon channel, gate metal or fixed charge, and the layer was put at the interface by hand. The potentials have no explicit long-range electrostatics. PET-MAD's energies favour large dipoles more than r²SCAN's do, so it probably exaggerates differences between layers. The slab's free faces can set its gap. The melt's height is fixed by an assumed volume for each oxide, which the added thickness mostly repeats.", "note": "This is one small glass. Its step scatters from glass to glass by 0.6 to 1.2 V, depending on the layer, so only the mean of many is a prediction. A state's shares are as the DFT code divides it among the atoms, and another division would give other shares.", "zero_of_the_shifts": "The blank only adds HfO₂ to HfO₂, which should shift nothing, yet its vacuum step lies 0.41 ± 0.05 V from that of the stack with no layer, for an unknown cause. So the zero of these shifts is unsure by about that much, and those from the blank were mostly more negative than the measured ones.", "left_out_of_the_mean_because": "the gap was under 0.2 eV", "r2SCAN": {"vacuum_step_hafnia_less_silica_eV": -4.653, "slab_gap_eV": 0.006, "highest_filled_state_shares": {"O": 0.96, "Si": 0.04, "Hf": 0.0, "C": 0.0}, "lowest_empty_state_shares": {"O": 0.96, "Si": 0.04, "Hf": 0.0, "C": 0.0}, "threshold_shift_V": 3.3, "largest_force_left_eV_per_angstrom": 5.033, "dopants": {"C": {"effective_coordination_number": 2.23, "oxygen_bond_angstrom": 1.195, "share_of_its_oxygens_on_Si": 0.04, "share_of_its_oxygens_on_Hf": 0.44}}, "Si_O_Si_bridges": 46, "oxygens_on_one_Si": 4, "O_O_bonds": 0}, "structure_from_the_learned_potentials": {"cell_angstrom": [10.5, 10.5, 32.0], "elements": "O O O O Si Si O Si Si Si Si O O Si O O O O Si O O O Si O O O Si Si O Si Si Si Si O O O O Si O O O Si O Si O O O O Si O O O O O O Si Si O Si O O O O O Si O O O O Si O O Hf O O O O O O O O O O O O O O Hf O Hf O Hf O O Hf O O O O O Hf Hf O Hf O O O O O Hf O Hf Hf Hf O Hf O Hf O Hf O O O O O O Hf Hf Hf O Hf O O O Hf Hf Hf O O O O Hf Hf O C C C O C C C O O C O O O O O O O O O O O O O O O O C C C O C O O O O C", "tags": "111001101011111101001001001001000101011101111011100000110100111010100101112111121122211222112212121121212222222112221212121211122212112121121112111111111111111111111111111111111111", "positions_angstrom": [[1.577, 4.052, 10.915], [0.209, 6.422, 13.823], [1.482, 4.143, 13.522], [1.158, 9.436, 7.166], [10.282, 9.322, 7.973], [6.931, 5.689, 12.253], [3.487, 0.274, 12.537], [3.871, 9.848, 6.481], [0.918, 3.36, 12.196], [7.702, 5.45, 6.432], [3.756, 0.244, 9.343], [4.209, 6.686, 10.789], [10.22, 4.624, 9.171], [9.578, 7.298, 12.994], [4.473, 8.422, 12.706], [9.81, 3.512, 12.219], [6.388, 6.367, 6.233], [1.024, 9.802, 11.923], [8.786, 3.986, 8.825], [4.925, 8.612, 6.311], [1.248, 2.492, 8.732], [4.45, 1.598, 8.802], [5.206, 7.167, 6.994], [8.843, 9.63, 11.824], [5.641, 7.363, 8.559], [8.546, 9.056, 5.393], [4.247, 6.865, 12.389], [4.771, 2.083, 7.289], [7.656, 3.997, 5.698], [1.214, 3.967, 9.297], [1.164, 9.407, 5.555], [3.706, 4.853, 7.889], [9.131, 0.048, 5.796], [4.895, 4.907, 9.022], [3.899, 6.18, 6.953], [8.098, 3.403, 10.161], [9.299, 10.493, 7.425], [8.303, 3.153, 11.738], [7.999, 1.646, 12.193], [5.511, 6.022, 13.004], [9.624, 7.906, 7.512], [10.292, 9.106, 11.14], [2.863, 6.404, 13.118], [7.569, 0.207, 11.602], [4.674, 9.884, 10.387], [0.422, 7.996, 5.147], [2.426, 0.628, 10.183], [6.726, 6.061, 10.68], [5.405, 6.269, 9.742], [3.931, 3.467, 7.057], [6.352, 2.299, 7.157], [4.395, 0.877, 6.246], [0.125, 0.099, 5.089], [2.744, 9.601, 5.296], [9.371, 8.736, 13.705], [2.074, 0.521, 11.748], [9.46, 7.758, 5.877], [10.222, 7.529, 11.501], [7.792, 2.586, 6.503], [8.871, 6.288, 5.656], [7.24, 4.119, 12.489], [7.665, 10.465, 10.049], [8.19, 6.47, 12.886], [8.246, 1.367, 5.514], [4.732, 9.852, 12.004], [8.867, 2.793, 7.714], [1.362, 1.824, 12.37], [2.251, 5.004, 8.588], [7.91, 5.144, 8.038], [1.638, 5.702, 13.859], [3.472, 9.816, 8.069], [10.45, 9.364, 9.574], [2.009, 2.537, 21.353], [0.321, 5.727, 22.366], [1.536, 9.49, 26.908], [8.368, 9.029, 17.893], [0.952, 8.121, 21.839], [1.166, 0.484, 21.947], [9.016, 1.097, 20.9], [6.779, 5.992, 26.911], [3.658, 9.556, 23.038], [9.925, 0.353, 15.689], [1.851, 7.74, 25.091], [9.594, 9.495, 26.858], [9.591, 5.999, 26.866], [8.587, 2.224, 19.086], [8.456, 2.356, 23.228], [5.632, 0.742, 26.479], [4.381, 4.25, 24.898], [8.223, 5.996, 25.389], [6.383, 0.295, 21.891], [4.633, 7.523, 22.775], [4.381, 0.743, 24.893], [7.107, 4.244, 25.095], [4.584, 4.333, 22.863], [7.106, 0.744, 25.095], [3.116, 6.028, 23.23], [4.337, 6.002, 26.856], [5.697, 5.896, 22.609], [5.103, 5.934, 16.036], [5.635, 4.244, 26.483], [4.652, 1.02, 22.911], [7.105, 7.744, 25.097], [1.24, 3.37, 18.41], [1.854, 0.742, 25.091], [9.633, 0.744, 24.905], [9.593, 2.494, 26.86], [6.78, 9.494, 26.911], [1.852, 4.246, 25.085], [2.969, 9.492, 25.375], [4.338, 9.495, 26.848], [9.899, 0.879, 22.83], [2.399, 9.466, 21.303], [0.389, 0.742, 26.486], [9.632, 4.246, 24.906], [5.631, 7.743, 26.483], [3.232, 4.268, 21.399], [0.389, 4.243, 26.487], [2.749, 2.364, 19.212], [0.386, 7.741, 26.489], [8.155, 5.169, 15.923], [1.535, 5.989, 26.909], [9.042, 9.505, 23.07], [1.536, 2.496, 26.902], [0.786, 8.272, 17.446], [3.201, 2.47, 23.242], [7.189, 2.342, 21.006], [2.972, 5.994, 25.378], [8.221, 9.494, 25.387], [4.338, 2.495, 26.847], [9.367, 4.258, 22.728], [6.78, 2.494, 26.907], [8.18, 4.025, 21.174], [3.58, 0.999, 21.236], [8.223, 2.494, 25.385], [9.753, 7.606, 22.817], [2.97, 2.495, 25.373], [5.736, 2.106, 19.72], [5.764, 2.715, 22.507], [9.634, 7.741, 24.905], [8.496, 6.071, 23.292], [2.001, 5.981, 21.349], [4.19, 0.904, 19.288], [4.381, 7.742, 24.895], [0.176, 0.908, 16.348], [8.703, 6.766, 19.743], [8.9, 4.328, 16.17], [1.348, 7.102, 19.364], [4.87, 5.477, 19.123], [9.467, 1.75, 19.818], [1.83, 4.922, 16.486], [8.742, 7.404, 20.727], [5.97, 5.388, 19.464], [3.964, 1.195, 16.032], [9.652, 3.473, 16.437], [2.083, 5.712, 15.509], [3.415, 7.553, 21.185], [7.041, 9.741, 16.125], [5.131, 8.17, 17.789], [3.507, 8.71, 16.223], [5.612, 9.833, 20.026], [5.348, 3.698, 15.48], [3.753, 5.552, 18.812], [0.946, 1.466, 17.04], [0.232, 1.891, 19.662], [4.491, 0.982, 17.073], [3.419, 1.387, 15.056], [0.379, 2.842, 22.464], [6.224, 10.317, 12.438], [1.186, 4.34, 20.112], [7.711, 9.376, 16.992], [5.228, 4.824, 15.726], [6.059, 9.706, 21.187], [6.154, 8.595, 21.8], [4.326, 8.416, 16.989], [2.409, 3.791, 16.652], [0.996, 5.252, 17.412], [2.844, 9.867, 19.44], [8.72, 6.153, 18.777], [1.087, 7.681, 18.381]]}, "structure_after_r2SCAN": {"cell_angstrom": [10.5, 10.5, 32.0], "elements": "O O O O Si Si O Si Si Si Si O O Si O O O O Si O O O Si O O O Si Si O Si Si Si Si O O O O Si O O O Si O Si O O O O Si O O O O O O Si Si O Si O O O O O Si O O O O Si O O Hf O O O O O O O O O O O O O O Hf O Hf O Hf O O Hf O O O O O Hf Hf O Hf O O O O O Hf O Hf Hf Hf O Hf O Hf O Hf O O O O O O Hf Hf Hf O Hf O O O Hf Hf Hf O O O O Hf Hf O C C C O C C C O O C O O O O O O O O O O O O O O O O C C C O C O O O O C", "tags": "111001101011111101001001001001000101011101111011100000110100111010100101112111121122211222112212121121212222222112221212121211122212112121121112111111111111111111111111111111111111", "positions_angstrom": [[1.577, 4.103, 10.914], [0.015, 6.302, 13.74], [1.549, 4.241, 13.504], [1.158, 9.436, 7.166], [10.282, 9.322, 7.973], [6.822, 5.864, 12.313], [3.447, 0.294, 12.533], [3.871, 9.848, 6.481], [0.939, 3.431, 12.218], [7.702, 5.45, 6.432], [3.75, 0.251, 9.336], [4.142, 6.781, 10.726], [10.235, 4.622, 9.119], [9.396, 7.454, 13.27], [4.523, 8.468, 12.704], [9.834, 3.58, 12.269], [6.388, 6.367, 6.233], [0.938, 9.93, 11.929], [8.786, 3.986, 8.825], [4.925, 8.612, 6.311], [1.2, 2.475, 8.82], [4.45, 1.598, 8.802], [5.206, 7.167, 6.994], [8.776, 10.051, 11.596], [5.641, 7.363, 8.559], [8.546, 9.056, 5.393], [4.134, 6.956, 12.324], [4.771, 2.083, 7.289], [7.656, 3.997, 5.698], [1.219, 3.995, 9.313], [1.164, 9.407, 5.555], [3.706, 4.853, 7.889], [9.131, 0.048, 5.796], [4.872, 4.92, 9.05], [3.899, 6.18, 6.953], [8.138, 3.512, 10.211], [9.299, 10.493, 7.425], [8.304, 3.315, 11.8], [7.857, 1.868, 12.308], [5.311, 6.007, 12.967], [9.624, 7.906, 7.512], [10.148, 9.304, 11.158], [2.66, 6.624, 12.926], [7.454, 0.498, 11.529], [4.621, 9.879, 10.395], [0.422, 7.996, 5.147], [2.421, 0.676, 10.174], [6.668, 6.165, 10.722], [5.366, 6.303, 9.748], [3.931, 3.467, 7.057], [6.352, 2.299, 7.157], [4.395, 0.877, 6.246], [0.125, 0.099, 5.089], [2.744, 9.601, 5.296], [9.356, 8.542, 14.401], [2.045, 0.579, 11.74], [9.46, 7.758, 5.877], [9.956, 7.818, 11.78], [7.792, 2.586, 6.503], [8.871, 6.288, 5.656], [7.324, 4.352, 12.554], [7.119, 11.194, 9.994], [7.913, 6.801, 13.032], [8.246, 1.367, 5.514], [4.72, 9.908, 12.007], [8.867, 2.793, 7.714], [1.4, 1.908, 12.384], [2.251, 5.004, 8.588], [7.91, 5.144, 8.038], [1.543, 5.834, 13.743], [3.472, 9.816, 8.069], [10.433, 9.316, 9.574], [1.744, 2.95, 21.118], [-0.046, 6.166, 21.988], [1.271, 9.914, 26.561], [8.491, 9.121, 17.139], [0.586, 8.553, 21.532], [0.741, 0.928, 21.564], [8.631, 1.579, 20.474], [6.513, 6.416, 26.563], [3.139, 9.923, 22.836], [9.947, 0.895, 14.935], [1.585, 8.164, 24.744], [9.328, 9.919, 26.511], [9.325, 6.423, 26.518], [7.958, 2.57, 18.659], [8.146, 2.82, 22.938], [5.366, 1.166, 26.132], [4.116, 4.674, 24.551], [7.958, 6.42, 25.041], [6.322, 0.924, 21.563], [4.322, 8.011, 22.41], [4.115, 1.166, 24.546], [6.841, 4.668, 24.748], [4.232, 4.78, 22.504], [6.84, 1.168, 24.747], [2.756, 6.442, 22.914], [4.071, 6.426, 26.509], [5.339, 6.346, 22.259], [5.051, 5.926, 16.025], [5.37, 4.668, 26.135], [4.472, 1.331, 22.493], [6.84, 8.168, 24.75], [0.883, 3.734, 18.147], [1.589, 1.166, 24.744], [9.368, 1.168, 24.557], [9.327, 2.918, 26.512], [6.514, 9.918, 26.563], [1.586, 4.67, 24.738], [2.703, 9.916, 25.027], [4.072, 9.919, 26.5], [9.478, 1.317, 22.407], [2.022, 9.907, 21.012], [0.123, 1.166, 26.138], [9.367, 4.67, 24.558], [5.365, 8.167, 26.136], [2.892, 4.736, 21.031], [0.124, 4.667, 26.139], [2.282, 2.669, 19.035], [0.121, 8.165, 26.142], [8.057, 5.243, 15.662], [1.27, 6.413, 26.562], [8.707, 9.926, 22.778], [1.27, 2.92, 26.555], [0.802, 8.63, 17.066], [2.883, 2.923, 22.918], [6.701, 2.756, 20.576], [2.706, 6.418, 25.03], [7.956, 9.918, 25.04], [4.073, 2.919, 26.5], [9.013, 4.673, 22.329], [6.514, 2.918, 26.559], [7.834, 4.413, 20.81], [3.178, 1.397, 20.962], [7.958, 2.918, 25.038], [9.374, 8.045, 22.441], [2.705, 2.919, 25.025], [5.197, 2.685, 19.36], [5.406, 3.201, 22.14], [9.368, 8.165, 24.557], [8.166, 6.479, 22.966], [1.664, 6.419, 21.016], [3.826, 1.211, 19.001], [4.115, 8.166, 24.548], [0.206, 1.267, 15.715], [8.388, 7.133, 19.419], [8.807, 4.49, 16.108], [0.957, 7.509, 19.013], [4.469, 6.145, 18.774], [8.939, 2.139, 19.299], [1.778, 5.234, 16.319], [8.386, 7.832, 20.364], [5.576, 6.032, 19.076], [3.758, 1.658, 15.707], [9.554, 3.699, 16.559], [2.114, 5.974, 15.335], [3.051, 7.992, 20.862], [7.071, 9.742, 15.423], [4.946, 8.558, 17.281], [3.565, 9.144, 15.503], [5.15, 10.392, 19.823], [5.45, 3.777, 15.276], [3.34, 6.244, 18.515], [0.969, 1.672, 16.512], [-0.347, 2.248, 18.975], [4.144, 1.33, 16.775], [3.376, 1.96, 14.682], [0.014, 3.25, 22.108], [6.184, 10.442, 12.409], [0.795, 4.736, 19.805], [7.828, 9.389, 16.212], [5.244, 4.859, 15.625], [5.4, 10.37, 21.15], [5.798, 9.168, 21.682], [4.264, 8.829, 16.376], [2.353, 4.132, 16.616], [0.833, 5.608, 17.092], [2.397, 10.262, 19.138], [8.418, 6.44, 18.504], [0.914, 8.068, 18.012]]}, "run_times": ["melt and quench of 2 cells with the learned potential PET-MAD, 64 runs (180 atoms): 2,877 to 6,051 s each on 4 vCPUs (AMD EPYC, Intel Xeon).", "r²SCAN relaxation, 117 runs (180 atoms): 285 to 1,718 s each on 16 vCPUs (AMD EPYC, Intel Xeon).", "HSE06 single point, 3 runs (180 atoms): 545 to 676 s each on 16 vCPUs (AMD EPYC).", "r²SCAN relaxation, 4 runs (180 atoms): 902 to 1,943 s each on 16 vCPUs (AMD EPYC, Intel Xeon)."]}